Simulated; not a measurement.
{"formula": "Ge", "space_group": "P6_3/mmc", "property": "doping limits", "method": {"name": "r²SCAN supercells of the charged native defects, at one k-point, corrected for their size, and set against HSE06's band edges", "program": "VASP 6.6.1, with our DFT code for the band edges and the permittivity, and pydefect 0.10.1 for the correction", "known_error": "Where two crystals' limits differed by 0.75 eV or more, the one with the lower value had reached the higher measured carrier density in 26 of 26 p-type pairs, mostly against three oxides, and 36 of 47 n-type ones, and in wide gaps the limits can be too hopeful by 0.7 eV or more."}, "notes": ["A limit is the Fermi level at which the first of these native defects costs nothing, and says nothing of whether a dopant dissolves or is shallow."], "caution": "The crystal's structure or ground state is in some doubt; see the notes after the results.", "values": {"host_band_gap_eV": 0.57, "p_type_limit_above_valence_band_eV": -1.64, "n_type_limit_below_conduction_band_eV": -0.6, "growth_for_these_limits": "that of the element itself"}, "structure": {"cell": {"a": 4.004, "c": 13.144}, "sites": [["Ge", "4e", 0, 0, 0.0932], ["Ge", "4f", "1/3", "2/3", 0.1559]], "relaxed_in": "r²SCAN", "starting_structure": "a calculated one from the Materials Project"}, "ground_state": {"method": "r²SCAN", "program": "our DFT code", "energy_above_hull_meV_per_atom": 8, "magnetic_order": "none"}, "notes_on_the_results": {"notes": ["The limits are from vacancies of Ge; interstitial Ge. Net charges are in brackets, with any spin. The elements' usual charges are no guide here, so each is taken with its electrons paired at growing charges of both signs, up to one that is too great for it, and beyond 4 only as far as its ions' full charges lead. Unpaired electrons are tried where one of those states has a level for them. A listed state needn't be the defect's stable one anywhere in the gap, and at a high charge may include carriers that the host traps beside it. A defect that rebuilds its bonds in a way that wasn't calculated may cost less, which would make a limit too hopeful. The supercell has 56 atoms, and its images lie 10.6 Å apart. There, at one mean-value k-point, away from Γ, VASP relaxed 42 defect structures with PBEsol, and then, with r²SCAN, each defect's best at each charge that it held. A relaxation stops, often at its first step in the second functional, once it is predicted to gain under 4 meV more in the first or 8 meV in the second, and that gain is counted. One that runs out of steps may have up to 50 meV left. The size correction (after Kumagai and Oba) uses a static permittivity of 14.6 to 15.7 by axis, from our DFT code's perturbation theory with r²SCAN. That functional gives this crystal a direct gap of only 0.27 eV, so the permittivity is a rough one, from a coarse k-mesh that avoids the points of high symmetry.", "Aligned by the mean electrostatic potential, HSE06's valence-band top lies 0.11 eV below r²SCAN's, and its conduction-band bottom 0.17 eV above r²SCAN's, whose gap is 0.28 eV with the supercell's settings.", "p-type limit: −1.64 eV, counted from the valence-band top into the gap, and so inside the band. Only with the Fermi level there would interstitial Ge (2+) cost nothing. This is with a chemical potential, counted from the element at 0 K, of 0.00 eV for Ge, in equilibrium with elemental Ge.", "In that growth, with the Fermi level at the valence-band top, the formation energies, in the order in which the donors would pin it, are 3.29 eV for interstitial Ge (2+) and 3.71 eV for interstitial Ge (+, spin 1/2). Interstitial Ge (2+) has 11 Ge at 2.64 to 3.21 Å.", "n-type limit: −0.60 eV, counted from the conduction-band bottom into the gap, and so inside the band. Only with the Fermi level there would the Ge vacancy (4−) cost nothing. This is in the same growth.", "In that growth, with the Fermi level at the conduction-band bottom, the formation energies, in the order in which the acceptors would pin it, are 2.41 eV for the Ge vacancy (4−), 2.15 eV for the Ge vacancy (3−, spin 1/2), 1.82 eV for the Ge vacancy (2−), 7.19 eV for interstitial Ge (4−), 4.68 eV for interstitial Ge (2−) and 4.24 eV for interstitial Ge (−, spin 1/2). Where a defect costs more at a greater charge, by these energies it never takes that charge with the Fermi level in the gap. Around the Ge vacancy (4−), one Ge atom nearby moves 1.9 Å, into the empty site (so that the vacancy is then on that atom's site), and then has 3 Ge at 2.54 to 2.58 Å.", "The Ge vacancy (2+), the Ge vacancy (+), interstitial Ge (4+) and interstitial Ge (3+) are left out, since each doesn't hold that charge here, and takes electrons from the valence band or from distant atoms. Interstitial Ge (3−) is left out, since it doesn't hold that charge here, and gives electrons to the conduction band or to distant atoms. Whether a defect holds a charge was tested only in PBEsol or r²SCAN, so a state that is left out might be held with the Fermi level between r²SCAN's band edge and HSE06's. Both limits lie beyond r²SCAN's own band edges, so such a state could pin the Fermi level sooner. A hole or an electron in a wide orbital that is made of a band's own states is taken to move with that band's edge from r²SCAN to HSE06. The formation energies above include that change, which is 0.17 eV for interstitial Ge (+, spin 1/2), 0.17 eV for the Ge vacancy (3−, spin 1/2), 0.35 eV for interstitial Ge (2−), 0.69 eV for interstitial Ge (4−) and 0.17 eV for interstitial Ge (−, spin 1/2). Far inside a band, a charge state that wasn't calculated can form first. So may one that the defect doesn't hold at the band's edge. Such a limit can therefore be too hopeful, by up to about 1 eV.", "The remaining notes are on the crystal's structure and ground state.", "Another structure of this formula, a measured one (COD 9011999) in space group Fd-3m, lies 7 meV per atom below the crystal.", "In r²SCAN, a gap as narrow as this crystal's is often half the real one, or less."]}, "run_times": {"this_property": ["Our DFT code, r²SCAN single point (8 atoms, 72 k-points): 5 s on 4 vCPUs (AMD EPYC).", "Our DFT code, HSE06 single point with band energies, 2 runs (8 atoms, 98 k-points): 35 s (bands at 1 k-point) and 49 s (bands at 3 k-points) on 16 vCPUs (AMD EPYC).", "Our DFT code, r²SCAN single point with band energies (8 atoms, 147 k-points, bands at 4 k-points): 6 s on 4 vCPUs (AMD EPYC).", "Our DFT code, r²SCAN DFPT permittivity and Born charges with their ground state (8 atoms, 72 k-points): 4.7 min on 4 vCPUs (AMD EPYC).", "Our DFT code, r²SCAN DFPT Γ-point phonons with their ground state (8 atoms, 72 k-points): 3.4 min on 16 vCPUs (AMD EPYC).", "pydefect, finite-size charge corrections, 50 runs: 2 to 4 s each on 4 vCPUs, summing to 2.3 min.", "Its runs, timed or not, include those on the perfect crystal, and any on an element, but not those behind its hull of competing phases."]}}